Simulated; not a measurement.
{"formula": "K(HF)2(AsF6)", "space_group": "C2/m", "property": "effective masses", "method": {"name": "r²SCAN without spin–orbit coupling or phonons, as the bare bands' conductivity masses, averaged over each edge's carriers at 300 K", "program": "The DFT code and BoltzTraP2 26.3.1", "known_error": "We have no test on bands as narrow as its holes', whose masses depend strongly on the functional, and whose real carriers often hop as small polarons, while in our tests the electrons' masses of 12 semiconductors were 8% off HSE06's."}, "notes": ["A carrier's mass is the harmonic mean over directions.", "The distance to the next band is the least at one k-point, among the states within 0.1 eV of the edge.", "Values are capped at 50 mₑ. A heavier mass is only rough, and the interpolation's noise can make it far too light.", "Coordinates of k are in the reciprocal axes of the conventional cell.", "The remaining notes are on the crystal's structure and ground state.", "The gap of a halide in r²SCAN is typically 25 to 35% too narrow, by our tests."], "values": {"electron_mass_mₑ": 1.1, "electron_masses_by_direction_mₑ": {"along b": 0.96, "at 4° from a": 1.1, "at 4° from the normal to the ab plane": 1.4}, "electron_density_of_states_mass_mₑ": 1.1, "effective_density_of_conduction_states_at_300_K_per_cm3": 2.8e+19, "conduction_bottom_at": "Γ", "distance_to_the_next_conduction_band_eV": 2.78, "hole_mass_mₑ": 7.4, "hole_masses_by_direction_mₑ": {"along b": 2.7, "at 6° from [10−1]": 48, "at 2° from [101]": "over 50"}, "hole_density_of_states_mass_mₑ": 12, "effective_density_of_valence_states_at_300_K_per_cm3": 1e+21, "valence_top_at": "zone-boundary point k = (1, 0, −0.5)", "distance_to_the_next_valence_band_eV": 0.02}, "structure": {"cell": {"a": 8.452, "b": 5.325, "c": 7.423, "beta": 100.46}, "sites": [["K", "2a", 0, 0, 0], ["As", "2c", 0, 0, 0.5], ["H", "4i", 0.2975, 0, 0.7681], ["F", "4i", 0.2103, 0, 0.5473], ["F", "4i", 0.315, 0, 0.8978], ["F", "8j", 0.0012, 0.2278, 0.333]], "relaxed_in": "r²SCAN", "starting_structure": "a calculated one from the Alexandria database"}, "ground_state": {"method": "r²SCAN", "program": "dft", "energy_above_hull_meV_per_atom": 31, "magnetic_order": "none"}, "notes_on_the_results": {"notes": ["Holes, whose edge lies at the zone-boundary point k = (1, 0, −0.5): 2.68 mₑ along b, 48.1 at 6° from [10−1] and 69 at 2° from [101], with a harmonic mean of 7.36. Their density-of-states mass, with all bands and valleys, is 11.7 mₑ. At the edge's own wavevector, the next band lies 0.17 eV lower. Among the states within 0.1 eV of the edge, that vertical distance falls to about 0.02 eV.", "The remaining notes are on the crystal's structure and ground state.", "The crystal's relaxation began in space group P-1 with 12 atoms in the primitive cell, and ended within 0.03 Å of the higher symmetry of space group C2/m."]}, "run_times": {"this_property": ["r²SCAN single point with band energies, 5 runs (12 atoms, 75 k-points): from 8 s (bands at 181 k-points) to 13 s (bands at 193 k-points) on 16 vCPUs (Intel Xeon), summing to 47 s.", "BoltzTraP2, band interpolation and Boltzmann transport (12 atoms, 5 bands, 640 irreducible k-points): 10 s on 4 vCPUs (AMD EPYC).", "Together these used 13 vCPU-minutes."]}}